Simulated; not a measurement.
{"formula": "BaMgBiH", "space_group": "P3m1", "property": "relaxed structure and formation energy", "method": {"name": "r²SCAN+rVV10", "program": "our DFT code"}, "notes": ["A learned potential took the relaxation's first steps, and DFT finished it. No distortion of lower symmetry was looked for, except any that an order of spins or orbitals brings, so the crystal may be unstable against one.", "The values with spin–orbit coupling rest on a further run, with no atom moved. All the others leave it out. In our tests on six compounds, our DFT code and VASP differed by 0.01 eV per atom on average in the coupling's effect on the formation energy.", "The hull is built from a list of measured and predicted phases of these elements, in the same method. Most of those were relaxed by a learned potential and then loosely by DFT, which in a few left the potential's cell as it was.", "Without spin–orbit coupling, which lowers free atoms of Tl, Pb, Bi and Po, the cohesive energy is too high.", "The formation energy leaves out zero-point energy, which matters with so much hydrogen.", "The formation energy is relative to bcc Ba, hcp Mg, rhombohedral Bi and H₂ molecules.", "Our list of phases has no other structure of this formula, so none was compared.", "Without spin–orbit coupling, the gap in r²SCAN+rVV10 of a compound of Pb, Bi or Po can be far wider than the real one, as it is in PbTe and Bi₂Te₃.", "With spin–orbit coupling a gap in r²SCAN+rVV10 is usually too narrow, so it needn't be nearer the real one than the gap without."], "structure": {"cell": {"a": 4.815, "c": 5.253}, "sites": [["Ba", "1a", 0, 0, 0], ["Mg", "1b", "1/3", "2/3", 0.4356], ["Bi", "1c", "2/3", "1/3", 0.5464], ["H", "1b", "1/3", "2/3", 0.0745]], "relaxed_in": "r²SCAN+rVV10", "before_relaxation": {"source": "a calculated one from the Alexandria database", "space_group": "P3m1", "cell": {"a": 4.863, "c": 5.325}, "sites": [["Ba", "1a", 0, 0, 0], ["Mg", "1b", "1/3", "2/3", 0.4332], ["Bi", "1c", "2/3", "1/3", 0.5484], ["H", "1b", "1/3", "2/3", 0.0734]]}}, "values": {"formation_energy_eV_per_atom": -0.811, "energy_above_hull_meV_per_atom": 0, "cohesive_energy_eV_per_atom": 3.04, "band_gap_eV": 1.82, "gap_is_direct": false, "least_direct_gap_eV": 2.14, "density_g_per_cm3": 5.85, "volume_Å3_per_atom": 26.36, "magnetic_order": "none", "formation_energy_with_spin_orbit_eV_per_atom": -0.795, "band_gap_with_spin_orbit_eV": 1.4, "least_direct_gap_with_spin_orbit_eV": 1.71, "dimensions_of_bonding": 3, "is_polar": true, "nearest_neighbours_Å": {"Mg–H": 1.9, "Ba–H": 2.81, "Mg–Bi": 2.84}, "neighbours": {"Ba": "3 H at 2.81 Å, 3 Mg at 3.60 Å and 3 Bi at 3.66 Å [3 more Bi at 4.00 Å]", "Mg": "1 H at 1.90 Å and 3 Bi at 2.84 Å [MgHBi₃ tetrahedron, angles 102 to 116°]", "Bi": "3 Mg at 2.84 Å and 3 Ba at 3.66 Å [3 more Ba at 4.00 Å]", "H": "1 Mg at 1.90 Å and 3 Ba at 2.81 Å"}, "lowest_mixture_of_other_formulas": [{"formula": "BaMg2Bi2", "space_group": "P-3m1", "share_of_atoms": 0.417, "formation_energy_eV_per_atom": -0.792, "structure_is_from": "the Materials Project"}, {"formula": "Ba2MgH6", "space_group": "P-3m1", "share_of_atoms": 0.375, "formation_energy_eV_per_atom": -0.599, "structure_is_from": "the Materials Project"}, {"formula": "Ba2MgBi2", "space_group": "Ibam", "share_of_atoms": 0.208, "formation_energy_eV_per_atom": -1.025, "structure_is_by_analogy": true}], "energy_above_that_mixture_meV_per_atom": -43}, "notes_on_the_results": {"notes": ["Through its 3 H, Ba shares corners with 6 Ba (Ba–H–Ba 118°). That count leaves out Mg and Bi.", "The relaxed crystal is itself among the listed phases, one from Alexandria.", "No moments survive from a start with parallel spins.", "The band gap is indirect, from A to Γ. The least direct gap lies at Γ."], "on_the_method": {"known_error": "On compounds with a large volume per atom in our tests, it missed measured formation enthalpies by 0.06 eV per atom and volumes by 1.7% on average. Its competing phases and elements may have used any of our builds. Put on one zero, their energies agreed within 0.13 meV per atom in nine of ten, but about one magnetic run in fifty ended in another state."}}, "run_times": {"relaxation_and_ground_state": ["The learned potential PET-MAD, first guess at the structure, which DFT may not use (4 atoms): 16 s on 4 vCPUs (Intel Xeon).", "Our DFT code, r²SCAN+rVV10 single point, 3 runs (4 atoms): from 5 s (5×5×5 k-mesh, spin-polarised) to 6 s (448 k-points) on 4 vCPUs (AMD EPYC), summing to 16 s.", "Our DFT code, r²SCAN+rVV10 relaxation (4 atoms, 5×5×5 k-mesh, 6 steps): 11 s on 4 vCPUs (AMD EPYC).", "Our DFT code, r²SCAN+rVV10 single point with band energies, 2 runs (4 atoms, 5×5×5 k-mesh): 4 s (bands at 6 k-points) and 6 s (bands at 75 k-points) on 4 vCPUs (AMD EPYC).", "Our DFT code, r²SCAN+rVV10+SOC single point with band energies (4 atoms, 4×4×4 k-mesh, bands at 9 k-points): 9 s on 4 vCPUs (AMD EPYC).", "Our DFT code, r²SCAN+rVV10+SOC single point with band energies (4 atoms, 4×4×4 k-mesh, with a search for the band edges over many further k-points): 5 s on 16 vCPUs (AMD EPYC).", "Together these used 5.5 vCPU-minutes."]}}